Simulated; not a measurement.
{"formula": "Pd9AgSb2", "space_group": "P4/mmm", "property": "orbital make-up of the electronic states", "method": {"name": "r²SCAN, with Löwdin's projections of the states", "program": "our DFT code", "known_error": "In our tests on 61 crystals, our DFT code and VASP agreed within 0.05 eV on a centre and 1 point on a share nine times in ten, but another choice of orbitals often changes a share by 10 to 60% of itself, and typically moves a centre by 0.1 eV, or by 0.3 for an early metal's d and 0.7 for a metal's p."}, "notes": ["Our DFT code projects the states on free atoms' orbitals, made orthogonal by Löwdin's method, and our own script averages over energy, so counts and shares are approximate.", "A shell's centre is the mean energy of the middle 80% of its filled states, over all its element's atoms, and its marks are the means around their 10% and 90% points. Its count includes its share of the bonds, so a formally empty shell has one too.", "Energies are from the Fermi level, and states are counted down to −12 eV, or −17 for Sb 5s and Sb 5p. A shell may have gaps between its marks, so its centre is a mean and needn't be a level. Weight in a distant band can pull a mark far out, and the centre too.", "Densities of states are of both spins, and are converged to about 5%, except beside narrow peaks and in dips. Those at the Fermi level are averaged over about 0.1 eV, so beside a steep edge they take in its tail.", "The rest of the states lies in shells that aren't named, such as most elements' outer s, or in no orbital, as between the atoms. Most metals' empty p shells aren't projected on, so their neighbours' counts and shares take in part of that weight.", "These states are calculated without spin–orbit coupling, which would split Sb 5p."], "structure": {"cell": {"a": 4.007, "c": 11.938}, "sites": [["Pd", "1a", 0, 0, 0], ["Pd", "2e", 0, 0.5, 0.5], ["Pd", "2g", 0, 0, 0.3367], ["Pd", "4i", 0, 0.5, 0.1668], ["Ag", "1c", 0.5, 0.5, 0], ["Sb", "2h", 0.5, 0.5, 0.3235]], "relaxed_in": "r²SCAN", "starting_structure": "a calculated one from the Alexandria database"}, "values": {"filled_shells": {"Pd 4d": {"electrons_per_atom": 9.4, "centre_eV": -2.58, "lower_mark_eV": -4.7, "upper_mark_eV": -0.8}, "Ag 4d": {"electrons_per_atom": 9.8, "centre_eV": -4.15, "lower_mark_eV": -5.2, "upper_mark_eV": -1.9}, "Sb 5s": {"electrons_per_atom": 1.6, "centre_eV": -9.82, "lower_mark_eV": -11.4, "upper_mark_eV": -1.5}, "Sb 5p": {"electrons_per_atom": 3.0, "centre_eV": -4.83, "lower_mark_eV": -6.3, "upper_mark_eV": -1.6}}, "states_at_the_fermi_level_per_eV_per_atom": 0.48, "mean_states_per_eV_per_atom_in_ranges_from_the_fermi_level": {"−1.5 to 0 eV": 1.36, "−0.3 to 0 eV": 0.84, "0 to 0.3 eV": 0.3, "0 to 1.5 eV": 0.36}, "shares_at_the_fermi_level_percent": {"Pd 4d": 74, "Sb 5p": 8, "Sb 5s": 2, "Ag 4d": 2, "the rest": 14}, "states_at_the_fermi_level_per_eV_per_atom_of_its_element": {"Pd 4d": 0.48, "Ag 4d": 0.088, "Sb 5s": 0.063, "Sb 5p": 0.23}}, "ground_state": {"method": "r²SCAN", "program": "our DFT code", "energy_above_hull_meV_per_atom": 27, "magnetic_order": "none"}, "notes_on_the_results": {"notes": ["Within 1.5 eV of the Fermi level the density of states, per eV and atom and averaged over about 0.1 eV, is highest (2.14) at the lower end of that range. Within 1.5 eV of the Fermi level it is lowest (0.24) at +0.45 eV."]}, "run_times": {"this_property": ["Our DFT code, r²SCAN single point with density of states (12 atoms, 243 k-points, 1,536-point k-mesh for the density of states): 26 s on 16 vCPUs (AMD EPYC)."]}}